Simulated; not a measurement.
{"series": "Ions by the loss of Cl from TiCl2X2, in the gas", "what_changes": "the ligand X", "about": "These values are gathered from the members' own records, and the series may have further members that aren't given here. A pair of members is compared in the methods that have both. The methods disagree on it if two put it in opposite orders, each by more than any stated margin, and it's otherwise too close to tell if one is within that margin. Signs are counted likewise. A percentage is null where the mean size is within the margin. Agreement between methods doesn't show that they're right.", "quantities": [{"quantity": "the threshold at 0 K of dissociative attachment, with the electron on what is lost, in eV", "methods_and_checks": ["A threshold is the least energy that an electron has to bring for the parts at rest, with no barrier or resonance calculated, and a negative one means that the step gives out energy. Single points in PySCF, in a triple-zeta basis with diffuse functions (quadruple zeta for CCSD(T)), on ωB97X-D3(BJ) structures, with a shared spin–orbit shift and, unless the value is vertical, zero-point energy. A member may never have been made. Each ion has the lowest form that any start reached. Other isomers weren't searched for, and may lie lower. Thresholds of attachment aren't checked against measurements."], "members": [{"member": "e⁻ + TiCp2Cl2 → TiCp2Cl + Cl⁻ (X = Cp)", "ωB97M-V": -0.63, "PBE0-D3(BJ)": -0.44, "r²SCAN-D4": -0.25, "B2GP-PLYP-D3(BJ)": 0.02}, {"member": "e⁻ + TiH2Cl2 → TiH2Cl + Cl⁻ (X = H)", "ωB97M-V": 0.63, "PBE0-D3(BJ)": 0.79, "r²SCAN-D4": 1.05, "B2GP-PLYP-D3(BJ)": 0.92, "CCSD(T)": 0.95}, {"member": "e⁻ + TiF2Cl2 → TiF2Cl + Cl⁻ (X = F)", "ωB97M-V": 0.18, "PBE0-D3(BJ)": 0.39, "r²SCAN-D4": 0.71, "B2GP-PLYP-D3(BJ)": 0.49, "CCSD(T)": 0.47}, {"member": "e⁻ + TiCl2Br2 → TiClBr2 + Cl⁻ (X = Br)", "note": "ωB97M-V is 0.45 eV from CCSD(T) for this value, so the main value is unsure. CCSD(T) is unsure, since its triples move it by 0.68 eV for this value.", "ωB97M-V": 0.02, "PBE0-D3(BJ)": 0.28, "r²SCAN-D4": 0.59, "B2GP-PLYP-D3(BJ)": 0.58, "CCSD(T)": 0.47}, {"member": "e⁻ + TiCl2(NH2)2 → TiCl(NH2)2 + Cl⁻ (X = NH2, amido)", "note": "ωB97M-V is 0.35 eV from CCSD(T) for this value, so the main value is unsure.", "ωB97M-V": 0.49, "PBE0-D3(BJ)": 0.68, "r²SCAN-D4": 0.92, "B2GP-PLYP-D3(BJ)": 0.86, "CCSD(T)": 0.84}, {"member": "e⁻ + TiCl2(NMe2)2 → TiCl(NMe2)2 + Cl⁻ (X = NMe2, dimethylamido)", "ωB97M-V": 0.79, "PBE0-D3(BJ)": 0.95, "r²SCAN-D4": 1.17, "B2GP-PLYP-D3(BJ)": 1.25}, {"member": "e⁻ + TiCl2(OH)2 → TiCl(OH)2 + Cl⁻ (X = OH, hydroxo)", "ωB97M-V": 0.28, "PBE0-D3(BJ)": 0.49, "r²SCAN-D4": 0.79, "B2GP-PLYP-D3(BJ)": 0.6, "CCSD(T)": 0.56}, {"member": "e⁻ + TiCl2(OMe)2 → TiCl(OMe)2 + Cl⁻ (X = OMe, methoxo)", "ωB97M-V": 0.38, "PBE0-D3(BJ)": 0.58, "r²SCAN-D4": 0.85, "B2GP-PLYP-D3(BJ)": 0.75, "CCSD(T)": 0.71}], "agreement": {"margin": 0.05, "all methods": {"on_each_member's_sign": {"agree": 6, "disagree": 0, "too_close_to_tell": 2}, "on_each_pair's_order": {"agree": 26, "disagree": 1, "too_close_to_tell": 1}}, "PBE0-D3(BJ) against ωB97M-V": {"on_each_member's_sign": {"agree": 7, "disagree": 0, "too_close_to_tell": 1}, "on_each_pair's_order": {"agree": 28, "disagree": 0}, "mean_difference": 0.198, "mean_absolute_difference_as_percent_of_the_mean_size": 46.5, "mean_absolute_difference_in_changes_between_members_as_percent_of_their_mean_size": 7.3}, "r²SCAN-D4 against ωB97M-V": {"on_each_member's_sign": {"agree": 7, "disagree": 0, "too_close_to_tell": 1}, "on_each_pair's_order": {"agree": 28, "disagree": 0}, "mean_difference": 0.461, "mean_absolute_difference_as_percent_of_the_mean_size": 108.5, "mean_absolute_difference_in_changes_between_members_as_percent_of_their_mean_size": 17.0}, "B2GP-PLYP-D3(BJ) against ωB97M-V": {"on_each_member's_sign": {"agree": 6, "disagree": 0, "too_close_to_tell": 2}, "on_each_pair's_order": {"agree": 26, "disagree": 1, "too_close_to_tell": 1}, "mean_difference": 0.416, "mean_absolute_difference_as_percent_of_the_mean_size": 97.9, "mean_absolute_difference_in_changes_between_members_as_percent_of_their_mean_size": 29.9}, "CCSD(T) against ωB97M-V": {"on_each_member's_sign": {"agree": 5, "disagree": 0, "too_close_to_tell": 1}, "on_each_pair's_order": {"agree": 14, "disagree": 0, "too_close_to_tell": 1}, "mean_difference": 0.337, "mean_absolute_difference_as_percent_of_the_mean_size": 102.0, "mean_absolute_difference_in_changes_between_members_as_percent_of_their_mean_size": 25.5}}}, {"quantity": "the threshold at 0 K of dissociative ionisation, in eV", "methods_and_checks": ["A threshold is the least energy that an electron has to bring for the parts at rest, with no barrier or resonance calculated, and a negative one means that the step gives out energy. Single points in PySCF, in a triple-zeta basis with diffuse functions (quadruple zeta for CCSD(T)), on ωB97X-D3(BJ) structures, with a shared spin–orbit shift and, unless the value is vertical, zero-point energy. A member may never have been made. Each ion has the lowest form that any start reached. Other isomers weren't searched for, and may lie lower. The check that follows covers only the members that are marked as within it. On 16 measured thresholds of dissociative ionisation (of halomethanes, three hydrides and three carbonyls), ωB97M-V is off by a mean of 0.25 eV (2.1%), which passes the limit of 3% that was set beforehand, as do its trends."], "members": [{"member": "e⁻ + TiCp2Cl2 → TiCp2Cl⁺ + Cl + 2 e⁻ (X = Cp)", "ωB97M-V": 9.86, "PBE0-D3(BJ)": 9.84, "r²SCAN-D4": 9.97, "B2GP-PLYP-D3(BJ)": 9.94}, {"member": "e⁻ + TiH2Cl2 → TiH2Cl⁺ (rearranged) + Cl + 2 e⁻ (X = H)", "note": "TiH2Cl⁺ has 1 new H–H contact at a bonding distance (0.77 Å). So this value isn't comparable with an intact ion's. ωB97M-V is 0.45 eV from CCSD(T) for this value, so the main value is unsure. CCSD(T) is unsure, since its triples move it by 0.69 eV for this value.", "ωB97M-V": 11.62, "PBE0-D3(BJ)": 11.68, "r²SCAN-D4": 12.13, "B2GP-PLYP-D3(BJ)": 11.8, "CCSD(T)": 12.07}, {"member": "e⁻ + TiF2Cl2 → TiF2Cl⁺ + Cl + 2 e⁻ (X = F)", "ωB97M-V": 13.16, "PBE0-D3(BJ)": 13.16, "r²SCAN-D4": 13.21, "B2GP-PLYP-D3(BJ)": 13.19, "CCSD(T)": 13.24}, {"member": "e⁻ + TiCl2Br2 → TiClBr2⁺ + Cl + 2 e⁻ (X = Br)", "ωB97M-V": 12.62, "PBE0-D3(BJ)": 12.57, "r²SCAN-D4": 12.62, "B2GP-PLYP-D3(BJ)": 12.54, "CCSD(T)": 12.6}, {"member": "e⁻ + TiCl2(NH2)2 → TiCl(NH2)2⁺ + Cl + 2 e⁻ (X = NH2, amido)", "ωB97M-V": 11.44, "PBE0-D3(BJ)": 11.42, "r²SCAN-D4": 11.49, "B2GP-PLYP-D3(BJ)": 11.44, "CCSD(T)": 11.54}, {"member": "e⁻ + TiCl2(NMe2)2 → TiCl(NMe2)2⁺ + Cl + 2 e⁻ (X = NMe2, dimethylamido)", "ωB97M-V": 11.04, "PBE0-D3(BJ)": 10.98, "r²SCAN-D4": 11.03, "B2GP-PLYP-D3(BJ)": 10.97}, {"member": "e⁻ + TiCl2(OH)2 → TiCl(OH)2⁺ + Cl + 2 e⁻ (X = OH, hydroxo)", "ωB97M-V": 11.96, "PBE0-D3(BJ)": 11.96, "r²SCAN-D4": 12.04, "B2GP-PLYP-D3(BJ)": 11.96, "CCSD(T)": 12.02}, {"member": "e⁻ + TiCl2(OMe)2 → TiCl(OMe)2⁺ + Cl + 2 e⁻ (X = OMe, methoxo)", "ωB97M-V": 11.49, "PBE0-D3(BJ)": 11.46, "r²SCAN-D4": 11.52, "B2GP-PLYP-D3(BJ)": 11.42, "CCSD(T)": 11.51}], "agreement": {"margin": 0.05, "all methods": {"on_each_member's_sign": {"agree": 8, "disagree": 0}, "on_each_pair's_order": {"agree": 26, "disagree": 1, "too_close_to_tell": 1}}, "PBE0-D3(BJ) against ωB97M-V": {"on_each_member's_sign": {"agree": 8, "disagree": 0}, "on_each_pair's_order": {"agree": 27, "disagree": 0, "too_close_to_tell": 1}, "mean_difference": -0.015, "mean_absolute_difference_as_percent_of_the_mean_size": 0.3, "mean_absolute_difference_in_changes_between_members_as_percent_of_their_mean_size": 3.6}, "r²SCAN-D4 against ωB97M-V": {"on_each_member's_sign": {"agree": 8, "disagree": 0}, "on_each_pair's_order": {"agree": 26, "disagree": 1, "too_close_to_tell": 1}, "mean_difference": 0.103, "mean_absolute_difference_as_percent_of_the_mean_size": 0.9, "mean_absolute_difference_in_changes_between_members_as_percent_of_their_mean_size": 13.3}, "B2GP-PLYP-D3(BJ) against ωB97M-V": {"on_each_member's_sign": {"agree": 8, "disagree": 0}, "on_each_pair's_order": {"agree": 27, "disagree": 0, "too_close_to_tell": 1}, "mean_difference": 0.00875, "mean_absolute_difference_as_percent_of_the_mean_size": 0.5, "mean_absolute_difference_in_changes_between_members_as_percent_of_their_mean_size": 8.8}, "CCSD(T) against ωB97M-V": {"on_each_member's_sign": {"agree": 6, "disagree": 0}, "on_each_pair's_order": {"agree": 13, "disagree": 0, "too_close_to_tell": 2}, "mean_difference": 0.115, "mean_absolute_difference_as_percent_of_the_mean_size": 1.0, "mean_absolute_difference_in_changes_between_members_as_percent_of_their_mean_size": 21.2}}}, {"quantity": "the threshold at 0 K of dissociative attachment, with the electron on what remains, in eV", "methods_and_checks": ["A threshold is the least energy that an electron has to bring for the parts at rest, with no barrier or resonance calculated, and a negative one means that the step gives out energy. Single points in PySCF, in a triple-zeta basis with diffuse functions (quadruple zeta for CCSD(T)), on ωB97X-D3(BJ) structures, with a shared spin–orbit shift and, unless the value is vertical, zero-point energy. A member may never have been made. Each ion has the lowest form that any start reached. Other isomers weren't searched for, and may lie lower. Thresholds of attachment aren't checked against measurements."], "members": [{"member": "e⁻ + TiCp2Cl2 → TiCp2Cl⁻ + Cl (X = Cp)", "ωB97M-V": 2.11, "PBE0-D3(BJ)": 2.3, "r²SCAN-D4": 2.56, "B2GP-PLYP-D3(BJ)": 2.93}, {"member": "e⁻ + TiH2Cl2 → TiH2Cl⁻ + Cl (X = H)", "note": "ωB97M-V is 0.41 eV from CCSD(T) for this value, so the main value is unsure. CCSD(T) is unsure, since its triples move it by 0.62 eV for this value.", "ωB97M-V": 2.61, "PBE0-D3(BJ)": 2.75, "r²SCAN-D4": 3.12, "B2GP-PLYP-D3(BJ)": 2.95, "CCSD(T)": 3.01}, {"member": "e⁻ + TiF2Cl2 → TiF2Cl⁻ + Cl (X = F)", "note": "CCSD(T) is unsure, since its triples move it by 0.77 eV for this value. The singlet of TiF2Cl⁻ lies too close to its triplet to be sure of its spin.", "ωB97M-V": 2.31, "PBE0-D3(BJ)": 2.5, "r²SCAN-D4": 3.04, "B2GP-PLYP-D3(BJ)": 2.62, "CCSD(T)": 2.66}, {"member": "e⁻ + TiCl2Br2 → TiClBr2⁻ + Cl (X = Br)", "note": "ωB97M-V is 0.63 eV from CCSD(T) for this value, so the main value is unsure. CCSD(T) is unsure, since its triples move it by 1.10 eV for this value.", "ωB97M-V": 1.23, "PBE0-D3(BJ)": 1.6, "r²SCAN-D4": 2.17, "B2GP-PLYP-D3(BJ)": 1.95, "CCSD(T)": 1.86}, {"member": "e⁻ + TiCl2(NH2)2 → TiCl(NH2)2⁻ + Cl (X = NH2, amido)", "note": "ωB97M-V is 0.37 eV from CCSD(T) for this value, so the main value is unsure. CCSD(T) is unsure, since its triples move it by 0.72 eV for this value. Its own record has more doubts.", "ωB97M-V": 3.51, "PBE0-D3(BJ)": 3.67, "r²SCAN-D4": 4.08, "B2GP-PLYP-D3(BJ)": 3.89, "CCSD(T)": 3.88}, {"member": "e⁻ + TiCl2(NMe2)2 → TiCl(NMe2)2⁻ + Cl (X = NMe2, dimethylamido)", "note": "The singlet of TiCl(NMe2)2⁻ lies too close to its triplet to be sure of its spin.", "ωB97M-V": 3.75, "PBE0-D3(BJ)": 3.89, "r²SCAN-D4": 4.27, "B2GP-PLYP-D3(BJ)": 4.31}, {"member": "e⁻ + TiCl2(OH)2 → TiCl(OH)2⁻ + Cl (X = OH, hydroxo)", "note": "CCSD(T) is unsure, since its triples move it by 0.72 eV for this value. The singlet of TiCl(OH)2⁻ lies too close to its triplet to be sure of its spin.", "ωB97M-V": 3.19, "PBE0-D3(BJ)": 3.36, "r²SCAN-D4": 3.81, "B2GP-PLYP-D3(BJ)": 3.52, "CCSD(T)": 3.54}, {"member": "e⁻ + TiCl2(OMe)2 → TiCl(OMe)2⁻ + Cl (X = OMe, methoxo)", "note": "The methods disagree on the spin of TiCl(OMe)2⁻: in CCSD(T) the singlet, at the neutral's structure, is 0.08 eV below the relaxed triplet that is given, in electronic energy. ωB97M-V is 0.45 eV from CCSD(T) for this value, so the main value is unsure. CCSD(T) is unsure, since its triples move it by 0.78 eV for this value. Its own record has more doubts.", "ωB97M-V": 3.35, "PBE0-D3(BJ)": 3.52, "r²SCAN-D4": 3.98, "B2GP-PLYP-D3(BJ)": 3.8, "CCSD(T)": 3.8}], "agreement": {"margin": 0.05, "all methods": {"on_each_member's_sign": {"agree": 8, "disagree": 0}, "on_each_pair's_order": {"agree": 26, "disagree": 1, "too_close_to_tell": 1}}, "PBE0-D3(BJ) against ωB97M-V": {"on_each_member's_sign": {"agree": 8, "disagree": 0}, "on_each_pair's_order": {"agree": 28, "disagree": 0}, "mean_difference": 0.191, "mean_absolute_difference_as_percent_of_the_mean_size": 6.9, "mean_absolute_difference_in_changes_between_members_as_percent_of_their_mean_size": 6.9}, "r²SCAN-D4 against ωB97M-V": {"on_each_member's_sign": {"agree": 8, "disagree": 0}, "on_each_pair's_order": {"agree": 28, "disagree": 0}, "mean_difference": 0.621, "mean_absolute_difference_as_percent_of_the_mean_size": 22.5, "mean_absolute_difference_in_changes_between_members_as_percent_of_their_mean_size": 17.3}, "B2GP-PLYP-D3(BJ) against ωB97M-V": {"on_each_member's_sign": {"agree": 8, "disagree": 0}, "on_each_pair's_order": {"agree": 26, "disagree": 1, "too_close_to_tell": 1}, "mean_difference": 0.489, "mean_absolute_difference_as_percent_of_the_mean_size": 17.7, "mean_absolute_difference_in_changes_between_members_as_percent_of_their_mean_size": 22.1}, "CCSD(T) against ωB97M-V": {"on_each_member's_sign": {"agree": 6, "disagree": 0}, "on_each_pair's_order": {"agree": 15, "disagree": 0}, "mean_difference": 0.425, "mean_absolute_difference_as_percent_of_the_mean_size": 15.7, "mean_absolute_difference_in_changes_between_members_as_percent_of_their_mean_size": 11.5}}}]}